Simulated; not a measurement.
{"formula": "La4Pt2Au3", "space_group": "P-3m1", "property": "relaxed structure and formation energy", "method": {"name": "r²SCAN", "program": "our DFT code", "known_error": "On alloys and other crystals with few anions or none in our tests, it missed measured formation enthalpies by 0.05 eV per atom and volumes by 1.5% on average. Its competing phases and elements may have used any of our builds. Put on one zero, their energies agreed within 0.13 meV per atom in nine of ten, but about one magnetic run in fifty ended in another state."}, "notes": ["A learned potential took the relaxation's first steps, and DFT finished it. No distortion of lower symmetry was looked for, except any that an order of spins or orbitals brings, so the crystal may be unstable against one.", "The values with spin–orbit coupling rest on a further run, with no atom moved. All the others leave it out. In our tests on six compounds, our DFT code and VASP differed by 0.01 eV per atom on average in the coupling's effect on the formation energy.", "The hull is built from a list of measured and predicted phases of these elements, in the same method. Most of those were relaxed by a learned potential and then loosely by DFT, which in a few left the potential's cell as it was.", "In our tests the cohesive energies of 22 transition metals missed by 0.4 eV per atom on average, and a compound carries its elements' errors in proportion.", "The states at the Fermi level are averaged over about 0.1 eV.", "A label such as La1 counts that element's sites, in the structure's order.", "The formation energy is relative to double hcp La, fcc Pt and fcc Au.", "Our list of phases has no other structure of this formula, so none was compared."], "structure": {"cell": {"a": 4.951, "c": 10.48}, "sites": [["La", "2c", 0, 0, 0.3391], ["La", "2d", "1/3", "2/3", 0.117], ["Pt", "2d", "1/3", "2/3", 0.8056], ["Au", "1a", 0, 0, 0], ["Au", "2d", "1/3", "2/3", 0.5065]], "relaxed_in": "r²SCAN", "before_relaxation": {"source": "a calculated one from the Alexandria database", "space_group": "P-3m1", "cell": {"a": 4.999, "c": 10.342}, "sites": [["La", "2c", 0, 0, 0.3389], ["La", "2d", "1/3", "2/3", 0.1176], ["Pt", "2d", "1/3", "2/3", 0.8074], ["Au", "1a", 0, 0, 0], ["Au", "2d", "1/3", "2/3", 0.507]]}}, "values": {"formation_energy_eV_per_atom": -0.959, "energy_above_hull_meV_per_atom": 106, "cohesive_energy_eV_per_atom": 5.11, "band_gap_eV": 0.0, "states_at_fermi_level_per_eV_per_atom": 0.65, "unenhanced_sommerfeld_coefficient_mJ_per_K2_per_mol_of_atoms": 1.53, "density_g_per_cm3": 11.47, "volume_Å3_per_atom": 24.72, "magnetic_order": "none", "formation_energy_with_spin_orbit_eV_per_atom": -0.948, "band_gap_with_spin_orbit_eV": 0.0, "states_at_fermi_level_with_spin_orbit_per_eV_per_atom": 0.64, "dimensions_of_bonding": 3, "is_polar": false, "nearest_neighbours_Å": {"Au–Au": 2.86, "La–Pt": 2.97, "La–Au": 3.11}, "neighbours": {"La1": "3 Pt at 3.24 Å, 7 Au (3 at 3.28, 3 at 3.35 and 1 at 3.55 Å) and 4 La (1 at 3.37 and 3 at 3.69 Å)", "La2": "4 Pt (3 at 2.97 and 1 at 3.26 Å), 3 Au at 3.11 Å and 6 La (3 at 3.69 and 3 at 3.77 Å)", "Pt": "7 La (3 at 2.97, 3 at 3.24 and 1 at 3.26 Å) and 4 Au (1 at 3.13 and 3 at 3.51 Å)", "Au1": "8 La (6 at 3.11 and 2 at 3.55 Å) and 6 Pt at 3.51 Å", "Au2": "3 Au at 2.86 Å, 1 Pt at 3.13 Å and 6 La (3 at 3.28 and 3 at 3.35 Å)"}, "lowest_mixture_of_other_formulas": [{"formula": "LaPt", "space_group": "Cmcm", "share_of_atoms": 0.444, "formation_energy_eV_per_atom": -1.273, "structure_is_from": "the Materials Project"}, {"formula": "La3Au4", "space_group": "R-3", "share_of_atoms": 0.389, "formation_energy_eV_per_atom": -0.904, "structure_is_by_analogy": true}, {"formula": "LaAu2", "space_group": "Imma", "share_of_atoms": 0.167, "formation_energy_eV_per_atom": -0.883, "structure_is_from": "the Materials Project"}], "energy_above_that_mixture_meV_per_atom": 106}, "notes_on_the_results": {"notes": ["No lower state came from starting with parallel or opposed spins."]}, "run_times": {"relaxation_and_ground_state": ["The learned potential PET-MAD, first guess at the structure, which DFT may not use (9 atoms): 10 s on 4 vCPUs (AMD EPYC).", "Our DFT code, r²SCAN single point, 8 runs (9 atoms): from 15 s (196 k-points, light settings) to 55 s (196 k-points, spin-polarised, light settings) on 4 vCPUs (Intel Xeon), summing to 3.7 min.", "Our DFT code, r²SCAN single point, 4 runs (18 atoms, spin-polarised, light settings): from 8 s (98 k-points) to 31 s (96 k-points) on 16 vCPUs, summing to 64 s.", "Our DFT code, r²SCAN relaxation (9 atoms, 243 k-points, 5 steps): 28 s on 16 vCPUs (AMD EPYC).", "Our DFT code, r²SCAN single point with band energies (9 atoms, 243 k-points, bands at 139 k-points): 12 s on 16 vCPUs (AMD EPYC).", "Our DFT code, r²SCAN single point with density of states (9 atoms, 108 k-points, 864-point k-mesh for the density of states): 35 s on 4 vCPUs (Intel Xeon).", "Our DFT code, r²SCAN+SOC single point with density of states (9 atoms, 108 k-points, 864-point k-mesh for the density of states): 20 s on 16 vCPUs (AMD EPYC).", "Together these used 51 vCPU-minutes."]}}